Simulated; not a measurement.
{"formula": "Sr2CaAlGe2", "space_group": "Ibam", "property": "orbital make-up of the electronic states", "method": {"name": "r²SCAN, with Löwdin's projections of the states", "program": "our DFT code", "known_error": "In our tests on 61 crystals, our DFT code and VASP agreed within 0.05 eV on a centre and 1 point on a share nine times in ten, but another choice of orbitals often changes a share by 10 to 60% of itself, and typically moves a centre by 0.1 eV, or by 0.3 for an early metal's d and 0.7 for a metal's p."}, "notes": ["Our DFT code projects the states on free atoms' orbitals, made orthogonal by Löwdin's method, and our own script averages over energy, so counts and shares are approximate.", "A shell's centre is the mean energy of the middle 80% of its filled states, over all its element's atoms, and its marks are the means around their 10% and 90% points. Its count includes its share of the bonds, so a formally empty shell has one too.", "Energies are from the Fermi level, and states are counted down to −17 eV. A shell may have gaps between its marks, so its centre is a mean and needn't be a level. Weight in a distant band can pull a mark far out, and the centre too.", "Densities of states are of both spins, and are converged to about 5%, except beside narrow peaks and in dips. Those at the Fermi level are averaged over about 0.1 eV, so beside a steep edge they take in its tail.", "The rest of the states lies in shells that aren't named, such as most elements' outer s, or in no orbital, as between the atoms. Most metals' empty p shells aren't projected on, so their neighbours' counts and shares take in part of that weight.", "The empty d shells of Sr and Ca are projected on for the shares, and not for the counts.", "The d shells of Sr and Ca are wide enough to take in part of the neighbours' states, so their weight at the Fermi level can be too high."], "caution": "The crystal's structure or ground state is in some doubt; see the notes after the results.", "values": {"filled_shells": {"Al 3p": {"electrons_per_atom": 2.1, "centre_eV": -4.43, "lower_mark_eV": -8.9, "upper_mark_eV": -1.7}, "Ge 4s": {"electrons_per_atom": 1.6, "centre_eV": -8.41, "lower_mark_eV": -9.9, "upper_mark_eV": -4.1}, "Ge 4p": {"electrons_per_atom": 3.9, "centre_eV": -2.31, "lower_mark_eV": -4.5, "upper_mark_eV": -1.2}}, "states_at_the_fermi_level_per_eV_per_atom": 0.37, "mean_states_per_eV_per_atom_in_ranges_from_the_fermi_level": {"−1.5 to 0 eV": 0.36, "−0.3 to 0 eV": 0.32, "0 to 0.3 eV": 0.55, "0 to 1.5 eV": 0.65}, "shares_at_the_fermi_level_percent": {"Sr 4d": 44, "Ca 3d": 15, "Ge 4p": 9, "Al 3p": 8, "Ge 4s": 2, "the rest": 23}, "states_at_the_fermi_level_per_eV_per_atom_of_its_element": {"Sr 4d": 0.49, "Ca 3d": 0.33, "Al 3p": 0.17, "Ge 4s": 0.022, "Ge 4p": 0.099}}, "structure": {"cell": {"a": 7.535, "b": 13.826, "c": 6.696}, "sites": [["Sr", "8j", 0.1745, 0.3179, 0], ["Ca", "4a", 0, 0, 0.25], ["Al", "4b", 0.5, 0, 0.25], ["Ge", "8j", 0.2118, 0.5926, 0]], "relaxed_in": "r²SCAN", "starting_structure": "a calculated one from the Alexandria database"}, "ground_state": {"method": "r²SCAN", "program": "our DFT code", "energy_above_hull_meV_per_atom": 117, "magnetic_order": "ferromagnetic", "kind_of_order_is_decided_in_this_method": false}, "notes_on_the_results": {"notes": ["Within 1.5 eV of the Fermi level the density of states, per eV and atom and averaged over about 0.1 eV, is highest (1.18) at +1.40 eV. Within 1.5 eV of the Fermi level it is lowest (0.009) at −0.85 eV.", "The remaining notes are on the crystal's structure and ground state.", "The magnetic order is undecided, since a rougher run with opposed spins, which are slight within the atomic spheres, ended near or below parallel spins and wasn't followed up. DFT often gives a metal weak moments that the real one lacks, so this one's may not be real."]}, "run_times": {"this_property": ["Our DFT code, r²SCAN single point with density of states, 2 runs (12 atoms, 6×6×6 k-mesh, 11×11×11 k-mesh for the density of states, spin-polarised): 96 s to 1.7 min each on 16 vCPUs (AMD EPYC).", "Of these, the runs added for the analysis of the shells (methods run: r²SCAN) used 26 vCPU-minutes.", "Of these, the runs added for the analysis of the Fermi level (methods run: r²SCAN) used 27 vCPU-minutes.", "A calculation may also rest on runs that weren't added for it."]}}